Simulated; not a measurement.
{"material": "amorphous C₆₇Si₃₃ at 2.208 g/cm³", "nominal_atomic_percent": {"C": 67.0, "Si": 33.0}, "how_its_cells_were_made": "Learned potentials (NEPs) cooled 6 melts of about 100 atoms (starting temperature 3200 to 3900 K) at 28 to 480 K/ps, at the stated density. Of several coolings of each, the amorphous one of lowest energy was annealed by the learned potential PET-MAD. The amorphous ones were 4 from NEP89 and 1 from the NEP fitted to PBEsol. VASP, in r²SCAN+rVV10 without spin, then relaxed each glass's atoms at 0 K. Springs hindered gas molecules from forming while it was hot. The density is an input. So fast a quench leaves far more dangling bonds than a real film has, and the composition may really crystallise or unmix.", "remarks": ["Some of these results are doubtful; see the notes after them."], "cells": 4, "density": {"method": "It's an input.", "g_per_cm3": 2.21}, "pressure": {"method": "The static pressure at that density, in r²SCAN+rVV10 by our DFT code.", "known_error": "It was within 1.5 GPa of VASP's in 19 films. It depends on the quench, and isn't a prediction of a deposited film's stress.", "gpa": -3.9}, "thermal_conductivity": {"method": "Calculated by the harmonic theory of Allen and Feldman, in r²SCAN+rVV10 without spin, by our plane-wave PAW DFT code. That relaxed each cell's atoms again at its volume, to 0.003 eV/Å, and found its force constants by perturbation theory, at 500 eV and the k-point (¼, ¼, ¼). They were interpolated to 4×4×4 wavevectors. The long-ranged forces of the Born charges are left out in every cell, where the filled and empty levels at that k-point, which may be a defect's, lie within 0.5 eV, and the levels there are smeared by 0.05 eV. A mode's diffusivity sums its couplings to the others by the heat flux, and we gave that sum's delta function a Gaussian's standard deviation of 1.7 to 1.8 meV, which is four spacings of the lower half of the modes. The modes have Bose–Einstein statistics, and the structure is frozen at every temperature. Anharmonicity, the long free paths of sound waves, any electrons' heat and a film's interfaces are left out.", "known_error": "It failed its check, and can read far too low. For 17 films of silicon nitride, silicon and carbon at room temperature, it gave a median 0.7 of the measured value, and 0.4 to 1.0 for eight in ten. It told them apart no better than one constant does. Hydrogenated silicon came out at a third of the measured value, and a bulk diamond-like carbon at under a tenth. Three carbon films read 0.8 to 1.5 at room temperature, and 0.4 to 0.9 at 100 K.", "numerical_tests": "In tests on ten networks' cells, more k-points moved the value at 300 K by 1% or less, and the Born charges' forces by up to 3%. Twice the atoms raised silicon's by 11%. VASP's force constants, with our own sum, agreed within about 1% in one cell.", "cautions": ["Some of these results are doubtful; see the notes after them."], "at_300_k_w_per_m_k": 0.977, "its_standard_error_over_the_cells": 0.02, "by_cell_at_300_k_w_per_m_k": {"1": 1.01, "2": 0.974, "3": 0.926, "4": 1.0}, "thermal_diffusivity_at_300_k_mm2_per_s": 0.561, "by_temperature_w_per_m_k": {"100 K": 0.413, "150 K": 0.636, "200 K": 0.794, "250 K": 0.902, "300 K": 0.977, "400 K": 1.07, "500 K": 1.12, "600 K": 1.15}, "notes_on_the_results": {"cautions": ["In every cell, halving or doubling the Gaussian changes the value at 100 K by 12 to 18%."]}}, "minimum_thermal_conductivity": {"method": "Cahill and Pohl's formula, for comparison, with the speeds of sound from Voigt's averages of VASP's r²SCAN+rVV10 elastic constants. For those a learned potential proposed how the ions follow a strain.", "known_error": "For 17 films, the value at 300 K was a median 0.75 of the measured one, and 0.55 to 1.5 for eight in ten. It told them apart no better than one constant does.", "longitudinal_and_transverse_speeds_km_per_s": [9.29, 5.5], "at_300_k_w_per_m_k": 1.4, "at_high_temperature_w_per_m_k": 2.0}, "thermodynamics": {"method": "Our harmonic sums over the same r²SCAN+rVV10 modes of our DFT code, at constant volume.", "known_error": "They weren't checked against measurements. They leave out anharmonicity, expansion, the glass transition and the configurational entropy.", "heat_capacity_j_per_g_k": {"100 K": 0.205, "150 K": 0.379, "200 K": 0.538, "250 K": 0.675, "300 K": 0.789, "400 K": 0.961, "500 K": 1.08, "600 K": 1.16}, "vibrational_entropy_at_300_k_j_per_k_and_mole_of_atoms": 10.6, "zero_point_energy_mev_per_atom": 117.0}, "vibrations": {"method": "Our sums over the same harmonic r²SCAN+rVV10 modes and Allen–Feldman diffusivities of our DFT code, with the cells pooled. A participation ratio is 1 where all atoms share a mode's energy equally.", "known_error": "They weren't checked against measurements. In four cells of various glasses, VASP's wavenumbers agreed within about 5 cm⁻¹ (root mean square). So small a cell describes the lowest band poorly, and overstates a localised mode's participation ratio.", "columns": ["per cent of the modes", "their mean diffusivity in mm²/s", "per cent of the conductivity at 300 K", "their mean participation ratio at Γ"], "by_wavenumber_per_cm": {"0 to 200": [9.5, 1.109, 33.1, 0.35], "200 to 400": [23.9, 0.691, 45.3, 0.4], "400 to 600": [22.4, 0.365, 17.4, 0.38], "600 to 800": [16.8, 0.132, 3.2, 0.22], "800 to 1000": [10.0, 0.092, 0.8, 0.13], "1000 to 1200": [5.3, 0.039, 0.1, 0.09], "1200 to 1400": [7.2, 0.036, 0.1, 0.1], "1400 to 1600": [3.9, 0.018, 0.0, 0.06], "1600 to 1800": [0.4, 0.0, 0.0, 0.02], "1800 to 2000": [0.4, 0.0, 0.0, 0.02], "2000 to 2200": [0.2, 0.0, 0.0, 0.02]}}, "notes_on_the_results": {"remarks": ["1 of the 6 melts ended with crystallites or stacked layers, and is left out.", "One melt gave no relaxation. The relaxation stalled."]}, "run_times": ["r²SCAN+rVV10 relaxation, perturbation theory and Allen–Feldman sums in our DFT code, 4 runs (100 atoms): 442 to 477 s each on 16 vCPUs (AMD EPYC)."]}